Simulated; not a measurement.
{"formula": "Pb4ZrTi3O12", "space_group": "I4mm", "property": "electric field gradients and quadrupole couplings", "method": {"name": "r²SCAN", "program": "dft", "known_error": "In our tests on 74 crystals, 83 quadrupole couplings of various elements lay typically 10% from the measured ones, and within 25% four times in five, though small ones can be far off."}, "notes": ["The gradients are for atoms at rest. Vzz is the tensor's principal value of largest size. A coupling is the size of eQVzz/h, for the isotope's tabulated quadrupole moment Q (Stone, IAEA, INDC(NDS)-0833, 2021). A site's number counts its element's sites in the structure's order.", "Spin–orbit coupling is left out, which can move the gradients at and beside Pb. In our tests it moved some heavy elements' by next to nothing, and Bi's in Bi₂Se₃ by over half.", "We haven't compared a gradient at Pb with measurement, so the known error doesn't cover it.", "The remaining notes are on the crystal's structure and ground state.", "The gap in r²SCAN is typically 20 to 30% too narrow, by our tests."], "values": {"sites": {"Pb": {"Vzz_1e21_V_per_m2": -9.76, "asymmetry": 0.01}, "Zr": {"Vzz_1e21_V_per_m2": 6.58, "asymmetry": 0.0, "isotope": "91Zr", "quadrupole_coupling_size_MHz": 28.0, "highest_NQR_line_MHz": 8.4}, "Ti1": {"Vzz_1e21_V_per_m2": 0.8, "asymmetry": 0.0, "Vzz_axis": "along c (towards a neighbouring O)", "isotope": "49Ti", "quadrupole_coupling_size_MHz": 4.78, "highest_NQR_line_MHz": 1.02}, "Ti2": {"Vzz_1e21_V_per_m2": -3.45, "asymmetry": 0.08, "Vzz_axis": "at right angles to c", "isotope": "49Ti", "quadrupole_coupling_size_MHz": 20.6, "highest_NQR_line_MHz": 4.41}, "O1": {"Vzz_1e21_V_per_m2": -2.19, "asymmetry": 0.0, "isotope": "17O", "quadrupole_coupling_size_MHz": 1.36, "highest_NQR_line_MHz": 0.407}, "O2": {"Vzz_1e21_V_per_m2": -0.097, "asymmetry": 0.0, "isotope": "17O", "quadrupole_coupling_size_MHz": 0.06, "highest_NQR_line_MHz": 0.018}, "O3": {"Vzz_1e21_V_per_m2": -0.81, "asymmetry": 0.29, "isotope": "17O", "quadrupole_coupling_size_MHz": 0.502, "highest_NQR_line_MHz": 0.148}, "O4": {"Vzz_1e21_V_per_m2": 1.68, "asymmetry": 0.34, "isotope": "17O", "quadrupole_coupling_size_MHz": 1.04, "highest_NQR_line_MHz": 0.305}, "O5": {"Vzz_1e21_V_per_m2": -1.21, "asymmetry": 0.4, "isotope": "17O", "quadrupole_coupling_size_MHz": 0.751, "highest_NQR_line_MHz": 0.219}}}, "structure": {"cell": {"a": 7.869, "c": 8.669}, "sites": [["Pb", "8c", 0.241, 0.241, 0], ["Zr", "2a", 0, 0, 0.2853], ["Ti", "2a", 0, 0, 0.7703], ["Ti", "4b", 0, 0.5, 0.2744], ["O", "2a", 0, 0, 0.0594], ["O", "2a", 0, 0, 0.5675], ["O", "4b", 0, 0.5, 0.0734], ["O", "8d", 0.2482, 0, 0.8185], ["O", "8d", 0.2601, 0, 0.3261]], "relaxed_in": "r²SCAN", "starting_structure": "an ordered model of a disordered alloy, made by putting other elements into a structure from the Materials Project or the Crystallography Open Database and relaxing it with the learned potential PET-OMat"}, "ground_state": {"method": "r²SCAN", "program": "dft", "energy_above_hull_meV_per_atom": 17, "magnetic_order": "none"}, "run_times": {"this_property": ["r²SCAN single point with electric field gradients (20 atoms, 192 k-points): 20 s on 4 vCPUs (AMD EPYC)."]}}